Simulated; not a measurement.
{"formula": "CeMgNi2As2", "space_group": "P-3m1", "property": "relaxed structure and formation energy", "method": {"name": "r²SCAN", "program": "dft", "known_error": "On compounds other than oxides and halides in our tests, it missed measured formation enthalpies by 0.06 eV per atom and volumes by 1.6% on average. Its competing phases and elements may have used any of our builds. Put on one zero, their energies agreed within 0.13 meV per atom in nine of ten, but about one magnetic run in fifty ended in another state."}, "notes": ["A learned potential took the relaxation's first steps, and DFT finished it. No distortion of lower symmetry was looked for, except any that an order of spins or orbitals brings, so the crystal may be unstable against one.", "The hull is built from a list of measured and predicted phases of these elements, in the same method. Most of those were relaxed by a learned potential and then loosely by DFT, which in a few left the potential's cell as it was.", "In our tests the cohesive energies of 22 transition metals missed by 0.4 eV per atom on average, and a compound carries its elements' errors in proportion.", "The states at the Fermi level are averaged over about 0.1 eV.", "Our list of phases has no other structure of this formula, so none was compared.", "r²SCAN leaves the 4f electron of trivalent Ce at the Fermi level, which can make an insulator a metal. A partly filled 4f shell has several states in r²SCAN, and a calculation can end in one that is up to 0.1 eV per atom above the lowest.", "r²SCAN can give a metal moments that are too large, or that the real one lacks, and can choose the wrong order.", "The moment on Ce is the spin alone, without the orbital moment, which opposes the spin and is usually larger."], "values": {"formation_energy_eV_per_atom": -0.837, "energy_above_hull_meV_per_atom": 23, "cohesive_energy_eV_per_atom": 4.29, "band_gap_eV": 0.0, "states_at_fermi_level_per_eV_per_atom": 0.65, "unenhanced_sommerfeld_coefficient_mJ_per_K2_per_mol_of_atoms": 1.54, "density_g_per_cm3": 7.09, "volume_Å3_per_atom": 16.84, "magnetic_order": "antiferromagnetic", "kind_of_order_is_decided_in_this_method": true, "net_moment_μB_per_formula_unit": 0.0, "dimensions_of_bonding": 3, "is_polar": false, "nearest_neighbours_Å": {"Ni–As": 2.4, "Mg–Ni": 2.66, "Ce–As": 3.04}, "neighbours": {"Ce": "6 As at 3.04 Å, 6 Ni at 3.27 Å and 2 Mg at 3.46 Å [CeAs₆ octahedron, angles 85 to 95°]", "Mg": "6 Ni at 2.66 Å, 6 As at 2.84 Å and 2 Ce at 3.46 Å [MgAs₆ octahedron]", "Ni": "4 As (3 at 2.40 and 1 at 2.77 Å), 3 Mg at 2.66 Å and 3 Ce at 3.27 Å", "As": "4 Ni (3 at 2.40 and 1 at 2.77 Å), 3 Mg at 2.84 Å and 3 Ce at 3.04 Å"}, "shortest_distances_of_other_pairs_Å": {"Ni–Ni": 3.39}, "lowest_mixture_of_other_formulas": [{"formula": "Ce6Ni20As13", "space_group": "P-6", "share_of_atoms": 0.392, "formation_energy_eV_per_atom": -0.718, "structure_is_from": "the Materials Project"}, {"formula": "Mg2Ni3As", "space_group": "P6_3/mmc", "share_of_atoms": 0.265, "formation_energy_eV_per_atom": -0.386, "structure_is_by_analogy": true}, {"formula": "CeAs", "space_group": "Fm-3m", "share_of_atoms": 0.213, "formation_energy_eV_per_atom": -1.752, "structure_is_from": "the Materials Project"}, {"formula": "Mg3As2", "space_group": "Ia-3", "share_of_atoms": 0.131, "formation_energy_eV_per_atom": -0.794, "structure_is_from": "the Materials Project"}], "energy_above_that_mixture_meV_per_atom": 23}, "structure": {"cell": {"a": 4.105, "c": 6.925}, "sites": [["Ce", "1a", 0, 0, 0], ["Mg", "1b", 0, 0, 0.5], ["Ni", "2d", "1/3", "2/3", 0.325], ["As", "2d", "1/3", "2/3", 0.7254]], "relaxed_in": "r²SCAN", "before_relaxation": {"source": "a calculated one from the Alexandria database", "space_group": "P-3m1", "cell": {"a": 4.118, "c": 6.897}, "sites": [["Ce", "1a", 0, 0, 0], ["Mg", "1b", 0, 0, 0.5], ["Ni", "2d", "1/3", "2/3", 0.3169], ["As", "2d", "1/3", "2/3", 0.7366]]}}, "notes_on_the_results": {"notes": ["Through its 6 As, Ce shares faces with 2 Mg, edges with 6 Ce and 6 Ni, and corners with 12 Mg and 12 Ni. Through its 6 As, Mg shares faces with 2 Ce and 6 Ni, edges with 6 Mg, and corners with 12 Ce and 6 Ni. Through its 4 As, Ni shares faces with 3 Mg, edges with 3 Ce and 3 Ni, and corners with 6 Ce, 3 Mg and 6 Ni (Ni–As–Ni 118°).", "The formation energy is relative to fcc Ce, hcp Mg, ferromagnetic fcc Ni and black As (not its usual form)."]}, "run_times": {"relaxation_and_ground_state": ["The learned potential PET-OMat, first guess at the structure, which DFT may not use (6 atoms): 7 s on 4 vCPUs (AMD EPYC).", "r²SCAN single point, 9 runs: from 8 s (6 atoms, 375 k-points, light settings) to 39 s (6 atoms, 576 k-points, spin-polarised, light settings) on 4 vCPUs, summing to 3.1 min.", "r²SCAN single point, 6 runs (spin-polarised): from 9 s (12 atoms, 288 k-points, light settings) to 77 s (24 atoms, 144 k-points, light settings) on 16 vCPUs, summing to 4.0 min.", "r²SCAN relaxation (6 atoms, 450 k-points, spin-polarised, 8 steps): 27 s on 16 vCPUs (Intel Xeon).", "r²SCAN single point with band energies (12 atoms, 504 k-points, bands at 303 k-points, spin-polarised): 42 s on 16 vCPUs (Intel Xeon).", "Together these used 96 vCPU-minutes."]}}